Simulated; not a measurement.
{"formula": "RbNpSbO6", "space_group": "Imma", "property": "electric field gradients and quadrupole couplings", "method": {"name": "r²SCAN+U (U = 1 eV on Np)", "program": "dft", "known_error": "In our tests on 74 crystals, none a known magnet or with a U, 83 quadrupole couplings lay typically 10% from the measured ones, but small ones can be far off, and in four salts with nearly degenerate d orbitals Fe's Mössbauer splittings were mostly 1.6 to 3 times too large."}, "notes": ["The gradients are for atoms at rest. Vzz is the tensor's principal value of largest size. A coupling is the size of eQVzz/h, for the isotope's tabulated quadrupole moment Q (Stone, IAEA, INDC(NDS)-0833, 2021). A site's number counts its element's sites in the structure's order.", "Spin–orbit coupling is left out, which can move the gradients at and beside Np and Sb. In our tests it moved some heavy elements' by next to nothing, and Bi's in Bi₂Se₃ by over half.", "The gradients are those of the magnetic state, whose order, uneven filling of the orbitals or slight distortion can give a site a gradient or an asymmetry that the structure's symmetry forbids. Where it makes a site's atoms differ, the largest is given. An NQR line leaves out the hyperfine field of that order, which would split it.", "The remaining notes are on the crystal's structure and ground state.", "The ground state's moments on neptunium are the spins alone, without the orbital moments that spin–orbit coupling brings. The real moments on neptunium, and their order, may be quite different, or they may vanish.", "With spin–orbit coupling a gap in r²SCAN+U is usually too narrow, so it needn't be nearer the real one than the gap without.", "r²SCAN+U can choose the wrong magnetic order, or give one to a crystal that really has none."], "caution": "The crystal's structure or ground state is in some doubt; see the notes after the results.", "structure": {"cell": {"a": 7.287, "b": 7.807, "c": 10.688}, "sites": [["Rb", "4e", 0, 0.25, 0.6001], ["Np", "4a", 0, 0, 0], ["Sb", "4c", 0.25, 0.25, 0.25], ["O", "4e", 0, 0.25, 0.3165], ["O", "4e", 0, 0.25, 0.9297], ["O", "16j", 0.1982, 0.0678, 0.1248]], "relaxed_in": "r²SCAN+U (U = 1 eV on Np)", "starting_structure": "a calculated one from the Alexandria database"}, "values": {"sites": {"Rb": {"Vzz_1e21_V_per_m2": -1.19, "asymmetry": 0.37, "isotope": "87Rb", "quadrupole_coupling_size_MHz": 3.83, "highest_NQR_line_MHz": 1.96}, "Np": {"Vzz_1e21_V_per_m2": null}, "Sb": {"Vzz_1e21_V_per_m2": -5.76, "asymmetry": 0.05, "Vzz_axis": "towards a neighbouring O", "isotope": "121Sb", "quadrupole_coupling_size_MHz": 75.6, "highest_NQR_line_MHz": 22.7}, "O1": {"Vzz_1e21_V_per_m2": 11.7, "asymmetry": 0.63, "isotope": "17O", "quadrupole_coupling_size_MHz": 7.26, "highest_NQR_line_MHz": 2.04}, "O2": {"Vzz_1e21_V_per_m2": 3.51, "asymmetry": 0.11, "isotope": "17O", "quadrupole_coupling_size_MHz": 2.17, "highest_NQR_line_MHz": 0.65}, "O3": {"Vzz_1e21_V_per_m2": 8.18, "asymmetry": 0.29, "isotope": "17O", "quadrupole_coupling_size_MHz": 5.06, "highest_NQR_line_MHz": 1.49}}}, "ground_state": {"method": "r²SCAN+U", "program": "dft", "energy_above_hull_meV_per_atom": 0, "magnetic_order": "antiferromagnetic"}, "notes_on_the_results": {"notes": ["In 10²¹ V/m², Vzz comes out as −11.8 (asymmetry 0.76) at Np. That isn't given as a value, since the f shell may be partly filled, and this calculation can't be relied on for which of its orbitals are filled.", "Among the atoms of Sb, Vzz lies along 2 different directions.", "By Löwdin's projections, Sb's p orbital along the axis of Vzz holds 0.57 electrons, and the two across it 0.58 each on average. These counts move charge from anions to cations, so they compare only between sites with like neighbours, and to about 0.03 electron. In our tests an imbalance of under 0.2 electron followed the gradient poorly.", "The remaining notes are on the crystal's structure and ground state.", "The electrons with a U may settle in several states, and this is the lowest that a search found in this cell."]}, "run_times": {"this_property": ["r²SCAN+U single point with electric field gradients (18 atoms, 5×5×5 k-mesh, spin-polarised): 16 s on 16 vCPUs (AMD EPYC).", "r²SCAN+U single point (18 atoms, 5×5×5 k-mesh, spin-polarised): 59 s on 16 vCPUs (Intel Xeon).", "Together these used 20 vCPU-minutes."]}}